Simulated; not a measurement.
{"formula": "SmGa", "space_group": "Cmcm", "property": "magnetic ground state among collinear orders", "method": {"name": "r²SCAN", "program": "our DFT code", "known_error": "On metals with no moment on V to Ni or in an f shell in our tests, it told rightly whether a magnet has a net moment or is an antiferromagnet in 4 of 7, gave moments to 7 of 18 that have no magnetic order, and made weak magnets' moments several times too large. Its competing phases and elements may have used one too. Put on one zero, their energies agreed within 0.13 meV per atom in nine of ten, but about one magnetic run in fifty ended in another state."}, "notes": ["The moments are spins alone, and a site's is that within a sphere whose radius is about 0.4 of its atom's shortest bond.", "The polarisation is averaged over about 0.1 eV.", "Sm is calculated as trivalent, with its 4f electrons held in the core, so their moment and levels are left out. Its PAW file is pslibrary's, regenerated with an added f projector that was set by agreement with VASP."], "caution": "Some of these results are doubtful; see the notes after them.", "structure": {"cell": {"a": 4.412, "b": 11.103, "c": 4.135}, "sites": [["Sm", "4c", 0, 0.1397, 0.25], ["Ga", "4c", 0, 0.4283, 0.25]], "relaxed_in": "r²SCAN", "starting_structure": "a calculated one from the Materials Project"}, "values": {"magnetic_order_without_4f_moments": "ferromagnetic", "kind_of_order_is_decided_in_this_method": true, "net_moment_without_4f_moments_μB_per_formula_unit": 0.29, "magnetisation_without_4f_moments_T": 0.066, "site_moments_without_4f_moments_μB": {"Sm": 0.1}, "spin_polarisation_at_fermi_level_percent_without_4f_moments": 36, "list_of_orders": [{"order": "parallel spins", "energy_meV_per_magnetic_atom": 0}, {"order": "no moments", "energy_meV_per_magnetic_atom": 7.5}]}, "ground_state": {"method": "r²SCAN", "program": "our DFT code", "energy_above_hull_meV_per_atom": 0}, "notes_on_the_results": {"notes": ["By their coarse meshes of k-points, the list's energies can be several meV off.", "Its only moments lie outside the 4f shells of Sm. The real crystal's order would be set by the 4f moments, which are left out.", "DFT often gives a metal weak moments, outside its 4f shells, that the real one lacks, so this one's may not be real.", "This is the lowest state found from seven collinear starts. The list's distances and energies, per Sm, are from rougher runs with fewer k-points, on the structure relaxed from parallel spins. With the two compared states relaxed and with the full k-points, the best other state lies 8.7 meV per Sm higher."]}}